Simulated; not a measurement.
{"title": "In in place of Ge, by its depth in H-covered Ge(111)", "sort": "surface segregation", "process": "epitaxy on Ge from the vapour, or its doping, pretreatment or contamination", "equation": "In (deep) + Ge (shallow) → In (shallow) + Ge (deep)", "surface": "H-covered Ge(111): unreconstructed. Each dangling bond bears H.", "series": [{"series": "surface segregation, as the dopant changes (crystal: Ge; face: (111); cover: H)", "what_changes": "the dopant", "here": "In"}, {"series": "surface segregation, as the crystal changes (dopant: In; face: (111); cover: H)", "what_changes": "the crystal", "here": "Ge"}, {"series": "surface segregation, as the face changes (dopant: In; crystal: Ge; cover: H)", "what_changes": "the face", "here": "(111)"}], "method": {"slab": "The slab has 12 atomic layers, and was built at the bulk's r²SCAN+rVV10 lattice constants. Its lowest two layers are held, as is the underside's ending of H. The top's reconstruction and cover were chosen, and weren't tested against others. The dopant was relaxed from the lattice's sites. No other form, such as an interstitial, was searched for. For this record DFT relaxed all but the 27 held atoms of the slab's 126 (InGe₁₀₇H₁₈), in a periodic cell of 12.00 by 12.00 Å at 120° (1.25 nm²) that is 32.5 Å high.", "dft": "Plane-wave PAW DFT in our DFT code, with a cutoff of 510 eV (around which the plane waves fade out), a 2×2 mesh of k-points shifted from Γ by 0.5 and 0.5 of a step, Gaussian smearing of 0.02 eV and a dipole correction. Each gas is one molecule in a box, at the same cutoff. Structures were converged on r²SCAN+rVV10's own forces, to 0.03 eV/Å unless a doubt says otherwise, by our optimiser, in which a learned potential only chooses the next point. Each energy is then a single point with a search for lower electronic states, magnetic ones included. The values in HSE06-D3(BJ), rev-vdW-DF2 and RPBE are such single points on r²SCAN+rVV10's structures, and not those methods' own minima or saddles. RPBE has no dispersion term, so can put a state that dispersion binds, as it does a large adsorbed molecule, far too high.", "search": "Each slab was relaxed by DFT from the built lattice, with no search for rebuilt forms, so a lower form may exist."}, "known_errors": ["This sort of step missed our check against measurements. Against 6 measured segregation enthalpies on Si(001) and Ge(001), r²SCAN+rVV10 was off by 0.29 eV on average (53% of their mean size), and too low in 4. On the same structures the error was 0.30 eV (53%) in HSE06-D3(BJ), 0.26 eV (47%) in rev-vdW-DF2, 0.28 eV (51%) in RPBE. Of 9 differences over 0.3 eV between those cases, r²SCAN+rVV10 had the right sign in 8, and was off by 0.39 eV (72%) on average. The references are all one laboratory's, from growth that may not have reached equilibrium, and no compound was checked.", "On our structures, mostly of non-metals, VASP's single points repeated 133 of r²SCAN+rVV10's barriers to 0.008 eV on average (1% of their mean size), and 159 reaction energies to 0.012 eV (1%). A finer k-mesh moved such values by under 0.01 eV on average (under 1%), and by 0.17 eV at most.", "Segregation energies can depend more on the k-mesh than that average, where the dopant gives a carrier. A dopant can also give its carrier to the surface's own states, and its energy then needn't have levelled off by the deep reference's layer.", "Energies are electronic ones, extrapolated to no smearing, with no zero-point, thermal or entropy terms and no spin–orbit coupling. They hold for this slab and coverage, and the slab's size wasn't varied for this case."], "values": [{"quantity": "segregation energy to the top atomic layer", "definition": "The neutral slab's energy with the In atom there, less that with it in the eighth atomic layer, so it's negative where the shallower site is favoured. There is one In atom to 125 Å² of the face, so neither state is the dilute bulk's. In a covered site the In atom starts bonded to that site's H.", "eV": {"r²SCAN+rVV10": 0.1, "HSE06-D3(BJ)": 0.13, "rev-vdW-DF2": 0.08, "RPBE": 0.06}, "agreement": "The slab's 3 methods with dispersion agree on the sign, and span 0.05 eV. RPBE, without dispersion, has the same sign as r²SCAN+rVV10."}, {"quantity": "segregation energy to the second atomic layer", "definition": "As for the value before, at this site.", "eV": {"r²SCAN+rVV10": -0.02, "HSE06-D3(BJ)": 0.02, "rev-vdW-DF2": -0.03, "RPBE": -0.02}, "agreement": "The slab's 3 methods with dispersion lie on both sides of zero, and span 0.05 eV."}, {"quantity": "segregation energy to the third atomic layer", "definition": "As for the value before, at this site.", "eV": {"r²SCAN+rVV10": -0.07, "HSE06-D3(BJ)": -0.06, "rev-vdW-DF2": -0.07, "RPBE": -0.08}, "agreement": "The slab's 3 methods with dispersion agree on the sign, and span 0.01 eV. RPBE, without dispersion, has the same sign as r²SCAN+rVV10."}, {"quantity": "segregation energy to the fourth atomic layer", "definition": "As for the value before, at this site.", "eV": {"r²SCAN+rVV10": 0.01, "HSE06-D3(BJ)": 0.01, "rev-vdW-DF2": 0.0, "RPBE": 0.0}, "agreement": "The slab's 3 methods with dispersion span 0.01 eV."}, {"quantity": "segregation energy to the top atomic layer, with that site's H gone to the gas as ½ H₂", "definition": "The energy of the slab with a bare In atom in its top layer and of half a H₂ molecule, less that of the wholly covered slab with the In atom in the eighth atomic layer.", "eV": {"r²SCAN+rVV10": 0.11, "HSE06-D3(BJ)": -0.08, "rev-vdW-DF2": 0.24, "RPBE": 0.2}, "agreement": "The slab's 3 methods with dispersion disagree on the sign, and span 0.32 eV, or 291% of r²SCAN+rVV10's value. RPBE, without dispersion, has the same sign as r²SCAN+rVV10."}], "notes": ["In HSE06-D3(BJ) the total moment of 5 of the states doesn't fit the number of electrons, since levels are partly filled over the k-points. A state with a gap may lie lower in that method."], "states": {"about": "All of these are r²SCAN+rVV10's, unless a key names another method. An atom's number is its place in the cell, and a bonded neighbour is any atom within about 1.3 times the sum of the covalent radii, which at a saddle can be a mere contact. Bader's charges are left out where their basins were doubtful, and on a slab with covalent bonds between like atoms, where their signs can mislead. Löwdin's are on another scale, and are too positive by the electrons that their orbitals miss, as their mean shows. A slab's gap and edges are those of the whole thin slab at its k-points, surface states and underside included, so they aren't the material's own. Those points omit Γ, so they can overstate even the slab's gap, and serve only to compare states. Where a molecule has no bound empty level, its LUMO is a state of its box. The dipole is the whole cell's, and is positive where its positive end is on top.", "each": [{"state": "In in the top atomic layer", "formula": "InGe₁₀₇H₁₈", "forms_relaxed_by_dft": 1, "bonded_neighbours_Å": {"In5": "H125 1.72, Ge17 2.58, Ge14 2.62, Ge18 2.62"}, "loewdin_charges_e": {"In5": 0.19, "mean of all atoms": 0.03}, "gap_eV": {"r²SCAN+rVV10": 0.0, "HSE06-D3(BJ)": 0.0}, "dipole_e_Å": -0.23, "positions_Å": "In5 2.01 5.77 25.11; Ge14 2.04 3.45 23.88; Ge17 0.04 6.91 23.91; Ge18 4.04 6.90 23.88; H125 2.05 5.74 26.83"}, {"state": "In in the second atomic layer", "formula": "InGe₁₀₇H₁₈", "forms_relaxed_by_dft": 1, "bonded_neighbours_Å": {"In14": "Ge2 2.55, Ge5 2.58, Ge1 2.58, Ge23 2.65"}, "loewdin_charges_e": {"In14": 0.09, "mean of all atoms": 0.03}, "gap_eV": {"r²SCAN+rVV10": 0.0, "HSE06-D3(BJ)": 0.0}, "dipole_e_Å": -0.17, "positions_Å": "Ge1 -0.15 2.22 24.83; Ge2 4.16 2.22 24.83; Ge5 2.00 5.95 24.83; In14 2.02 3.45 24.19; Ge23 2.01 3.46 21.54"}, {"state": "In in the third atomic layer", "formula": "InGe₁₀₇H₁₈", "forms_relaxed_by_dft": 1, "bonded_neighbours_Å": {"In23": "Ge31 2.56, Ge14 2.58, Ge32 2.59, Ge28 2.59"}, "loewdin_charges_e": {"In23": 0.05, "mean of all atoms": 0.03}, "gap_eV": {"r²SCAN+rVV10": 0.0, "HSE06-D3(BJ)": 0.0}, "dipole_e_Å": -0.11, "positions_Å": "Ge14 2.02 3.45 24.19; In23 2.01 3.46 21.62; Ge28 2.03 1.09 20.58; Ge31 -0.02 4.63 20.59; Ge32 4.07 4.63 20.58"}, {"state": "In in the fourth atomic layer", "formula": "InGe₁₀₇H₁₈", "forms_relaxed_by_dft": 1, "bonded_neighbours_Å": {"In31": "Ge23 2.54, Ge40 2.55, Ge26 2.57, Ge22 2.57"}, "loewdin_charges_e": {"In31": 0.05, "mean of all atoms": 0.03}, "gap_eV": {"r²SCAN+rVV10": 0.0, "HSE06-D3(BJ)": 0.0}, "dipole_e_Å": -0.04, "positions_Å": "Ge22 -2.08 3.42 21.52; Ge23 2.08 3.42 21.52; Ge26 0.00 7.02 21.52; In31 0.02 4.61 20.62; Ge40 0.00 4.62 18.07"}, {"state": "In in the eighth atomic layer", "formula": "InGe₁₀₇H₁₈", "forms_relaxed_by_dft": 1, "bonded_neighbours_Å": {"In68": "Ge56 2.54, Ge77 2.54, Ge55 2.57, Ge59 2.57"}, "loewdin_charges_e": {"In68": 0.05, "mean of all atoms": 0.03}, "gap_eV": {"r²SCAN+rVV10": 0.0, "HSE06-D3(BJ)": 0.0}, "dipole_e_Å": 0.05, "positions_Å": "Ge55 -0.09 2.27 14.97; Ge56 4.08 2.26 14.97; Ge59 1.99 5.87 14.97; In68 2.01 3.46 14.10; Ge77 2.00 3.47 11.55"}, {"state": "In in the top atomic layer, without that site's H", "formula": "InGe₁₀₇H₁₇", "forms_relaxed_by_dft": 1, "bonded_neighbours_Å": {"In5": "Ge14 2.52, Ge18 2.52, Ge17 2.52"}, "loewdin_charges_e": {"In5": 0.3, "mean of all atoms": 0.03}, "gap_eV": {"r²SCAN+rVV10": 0.96, "HSE06-D3(BJ)": 1.31}, "band_edges_from_the_vacuum_eV": {"r²SCAN+rVV10": {"highest_filled": -4.4, "lowest_empty": -3.44}, "HSE06-D3(BJ)": {"highest_filled": -4.54, "lowest_empty": -3.23}}, "dipole_e_Å": 0.08, "positions_Å": "In5 2.02 5.76 24.39; Ge14 2.02 3.30 23.88; Ge17 -0.12 7.00 23.88; Ge18 4.15 6.99 23.88"}, {"state": "H₂ in the gas", "formula": "H₂", "bonded_neighbours_Å": {"H1": "H2 0.74"}, "loewdin_charges_e": {"H1": 0.04, "mean of all atoms": 0.04}, "homo_lumo_gap_eV": {"r²SCAN+rVV10": 10.91, "HSE06-D3(BJ)": 11.48}}]}, "run_times": ["r²SCAN+rVV10 relaxation in our DFT code, with the learned potential PET-MAD choosing the steps, 5 runs (126 atoms): 252 to 394 s each on 32 vCPUs (AMD EPYC, Intel Xeon).", "r²SCAN+rVV10 single point in our DFT code, with a search for lower electronic states, 5 runs (126 atoms): 195 to 402 s each on 32 vCPUs (AMD EPYC, Intel Xeon).", "r²SCAN+rVV10 relaxation in our DFT code, with the learned potential PET-MAD choosing the steps (125 atoms): 165 s on 16 vCPUs (AMD EPYC).", "r²SCAN+rVV10 single point in our DFT code, with a search for lower electronic states (125 atoms): 614 s on 16 vCPUs (Intel Xeon).", "r²SCAN+rVV10 relaxation of a molecule in our DFT code, with the learned potential PET-MAD choosing the steps (2 atoms): 15 s on 8 vCPUs (AMD EPYC).", "r²SCAN+rVV10 single point of a molecule in our DFT code, with a search for lower electronic states (2 atoms): 18 s on 8 vCPUs (AMD EPYC).", "rev-vdW-DF2 single point in our DFT code, with a search for lower electronic states, 5 runs (126 atoms): 113 to 260 s each on 32 vCPUs (AMD EPYC, Intel Xeon).", "RPBE single point in our DFT code, with a search for lower electronic states, 5 runs (126 atoms): 109 to 776 s each on 32 vCPUs (AMD EPYC, Intel Xeon).", "HSE06-D3(BJ) single point in our DFT code, with a search for lower electronic states, 5 runs (126 atoms): 662 to 766 s each on 60 vCPUs (AMD EPYC).", "rev-vdW-DF2 single point in our DFT code, with a search for lower electronic states (125 atoms): 579 s on 16 vCPUs (AMD EPYC 9755).", "RPBE single point in our DFT code, with a search for lower electronic states (125 atoms): 406 s on 16 vCPUs (Intel Xeon 6975P-C).", "HSE06-D3(BJ) single point in our DFT code, with a search for lower electronic states (125 atoms): 805 s on 32 vCPUs (AMD EPYC).", "rev-vdW-DF2 single point of a molecule in our DFT code, with a search for lower electronic states (2 atoms): 9 s on 8 vCPUs (AMD EPYC).", "RPBE single point of a molecule in our DFT code, with a search for lower electronic states (2 atoms): 6 s on 8 vCPUs (AMD EPYC).", "HSE06-D3(BJ) single point of a molecule in our DFT code, with a search for lower electronic states (2 atoms): 9 s on 8 vCPUs (AMD EPYC).", "ωB97M-V single point of a molecule in our DFT code, with a search for lower electronic states (2 atoms): 22 s on 8 vCPUs (AMD EPYC)."]}